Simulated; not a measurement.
{"material": "amorphous Zr₂Al₂O₇", "defect": "Y in place of Zr", "method": "These results are calculated by density functional theory, in the hybrid HSE06 unless a key names another functional. The film is modelled by 6 periodic cells, with no surface, which were chosen from 8 for a low energy and a wide gap. First the learned potential PET-MAD-S 1.6 quenched them from the melt at about 60 K/ps, with springs to keep hot anions from pairing. r²SCAN then aged each by keeping whichever of over 100 local disturbances lowered it, and r²SCAN+rVV10 relaxed it to zero stress. Plain r²SCAN then relaxed its atoms once more. Each site is a random Zr atom of a cell. The film only relaxes about the defect, and isn't melted or annealed with it, so an impurity that was there during growth may be bonded otherwise. Our plane-wave PAW DFT code relaxed each charge at fixed volume and spin, first in r²SCAN (500 eV) from distorted starts and from the neighbouring charges' structures, and then in HSE06 (450 eV) from the best of those, at Γ. Spin–orbit coupling and zero-point motion are left out. Charged cells have Kumagai and Oba's correction, and vertical levels that of Gake et al., both in our own code, with the film's dielectric constants from perturbation theory in r²SCAN, at Γ in one to three of its cells.", "known_error": "In our tests, mostly on vacancies, H and main-group guests in oxides and nitrides, a site's thermodynamic level in HSE06 moved by 0.05 eV in VASP at the same structures (root mean square), by 0.2 in a cell four times as large, and by 0.2 with 60% more starts, which moved a mean of six sites by 0.1. Most hardly moved, and a few by 1 eV or more. Those starts moved HSE06's vertical levels by 0.4 eV, and formation energies in both HSE06 and r²SCAN by 0.2, apart from two sites in Si₃N₄. Where we compared them, HSE06's gaps of such cells lay from about 1.5 eV under measured ones (SiO₂ and AlN) to about 1 over (Nb₂O₅), so whether a level near an edge is in a real film's gap isn't settled.", "check_against_measurements": "In HSE06, eleven vertical levels in amorphous oxides were 0.9 eV from measured absorption, photoemission and detrapping energies (root mean square), which misses our bar of 0.6, though an absorption also has the attraction that these leave out. The error in a change was 1.2 eV, against 2.1 for predicting none. HSE06's thermodynamic levels in two silicate glasses failed against redox potentials in melts: under 80% of pairs were in order, and changes were worse than predicting none. A melt compensates each charge and these cells don't, and the errors follow the defect's charge, by about 1 eV for each unit.", "definitions": "A level is the Fermi level at which two relaxed charges are equal in energy, whatever barrier lies between them. A vertical level keeps the atoms of its first charge, and has no attraction between electron and hole. Each method's edges are its own highest filled and lowest empty levels of the same cell with nothing added. They can be tail states, and they and the film's own traps can lie on the miscoordinated atoms that a fast quench leaves. U is the level at which a charge gains an electron less that at which it loses one. It is given only at sites where every carrier is on or beside the defect, and the spin on the Y changes in both steps with no bond between anions made or broken, so its mean needn't be the difference of the mean levels. A carrier counts as spread if under about half of it lies in a sphere of 15 atoms' volume. So small a cell can't hold a shallow, hydrogen-like state. A state with no unpaired electron is spin-restricted. Each method has its own state of each charge, which is the lowest that it found, except that one with a spread carrier has to be 0.7 eV lower to count, and one with a carrier trapped elsewhere 0.5 eV. Charges that weren't tried can be lower, as the film itself can trap further carriers. A bond is any contact within 0.45 Å of the covalent radii's sum that no third atom bridges at over 80°. Formation energies have the Fermi level at the method's own valence edge, and exchange atoms with hcp Y and ω-Zr. They leave out what the glass itself gained, where undoing the defect shows a gain. If the Y held all the change, its formal valence would be the charge plus 4. An atom's spin or share is that in its Voronoi cell.", "charges_tried": ["0", "−1"], "site": "6 of 6", "place_angstrom": [1.86, 2.72, 3.06], "bonds_of_the_Zr_that_was_there_in_r2scan": "O at 2.04, O at 2.04, O at 2.11, O at 2.15, O at 2.16, O at 2.23 Å", "the_host_cells_atoms_by_number_of_bonds_in_r2scan": {"Al": {"4": 12, "5": 7, "6": 1}, "O": {"2": 2, "3": 62, "4": 5, "5": 1}, "Zr": {"5": 2, "6": 11, "7": 6, "8": 1}}, "structure_before_relaxing_made_from_the_r2scan_host": {"lattice_angstrom": [[11.048, -0.117, -0.36], [-0.117, 11.041, 0.111], [-0.36, 0.111, 11.042]], "positions_angstrom": {"Al1": [9.02, 8.22, 4.74], "Al2": [2.65, 10.62, 2.35], "Al3": [5.67, 11.03, 6.75], "Al4": [3.94, 6.44, 6.28], "Al5": [9.62, 8.71, 8.34], "Al6": [8.91, 4.61, 0.63], "Al7": [7.13, 10.67, 3.68], "Al8": [0.46, 10.47, 6.82], "Al9": [2.37, 8.99, 0.42], "Al10": [9.7, 0.18, 9.19], "Al11": [9.42, 9.19, 0.56], "Al12": [5.94, 4.72, 7.82], "Al13": [8.61, 5.56, 3.72], "Al14": [2.95, 0.6, 6.79], "Al15": [5.96, 3.73, -0.02], "Al16": [3.17, 3.67, 6.39], "Al17": [4.29, 1.49, 4.34], "Al18": [1.43, 1.29, 10.84], "Al19": [8.94, 4.15, 6.28], "Al20": [6.25, 3.6, 3.49], "O21": [9.26, 1.82, 7.86], "O22": [4.35, 4.64, -0.03], "O23": [7.74, 8.59, 0.64], "O24": [0.22, 1.42, 3.34], "O25": [2.82, 5.28, 5.41], "O26": [0.23, 1.05, 9.61], "O27": [1.49, 5.88, 9.6], "O28": [1.78, 10.68, 0.77], "O29": [10.72, 8.59, 4.51], "O30": [8.55, 9.6, 3.78], "O31": [1.68, 7.55, 1.0], "O32": [3.62, 2.22, 7.44], "O33": [5.72, 3.59, 1.79], "O34": [7.41, 3.96, 7.15], "O35": [0.45, 3.9, 3.93], "O36": [10.13, 4.37, 7.55], "O37": [9.65, 5.37, 5.15], "O38": [1.59, 2.4, 1.07], "O39": [5.91, 9.32, 3.54], "O40": [2.02, 10.0, 6.14], "O41": [4.87, 10.57, 10.47], "O42": [3.09, 2.7, 4.82], "O43": [5.23, 8.0, 10.44], "O44": [5.68, 3.58, 9.15], "O45": [5.26, 7.21, 1.98], "O46": [4.41, 4.82, 7.06], "O47": [6.75, -0.06, 1.81], "O48": [1.39, 3.78, 6.79], "O49": [5.86, 2.08, 4.12], "O50": [8.96, 2.95, 1.48], "O51": [6.36, 1.15, 7.88], "O52": [6.65, 2.02, -0.24], "O53": [7.15, 5.06, 0.29], "O54": [8.7, 8.13, 6.46], "O55": [7.9, 3.97, 3.88], "O56": [1.0, 6.65, 3.8], "O57": [8.74, 3.92, 9.99], "O58": [5.43, 5.19, 3.74], "O59": [5.74, 6.82, 6.0], "O60": [4.36, 0.34, 5.65], "O61": [9.51, 10.76, 1.37], "O62": [3.49, 7.51, 7.73], "O63": [1.48, 9.86, 3.4], "O64": [1.16, 7.09, 6.46], "O65": [2.97, 2.02, 10.27], "O66": [9.52, 2.61, 5.52], "O67": [2.39, 8.85, 9.79], "O68": [6.97, 10.97, 5.52], "O69": [7.81, 7.06, 4.05], "O70": [10.34, 8.38, 1.8], "O71": [2.74, 4.47, 2.14], "O72": [0.64, 3.54, 9.71], "O73": [1.23, 1.02, 7.15], "O74": [7.97, 8.18, 8.98], "O75": [3.69, 7.66, 4.8], "O76": [0.21, 9.27, 8.04], "O77": [6.46, 6.23, 8.55], "O78": [0.48, 5.0, 0.7], "O79": [8.52, 1.05, 3.35], "O80": [5.72, 9.39, 7.47], "O81": [10.39, -0.08, 5.23], "O82": [10.4, 7.07, 8.55], "O83": [3.71, 9.41, 1.6], "O84": [3.69, 10.89, 8.27], "O85": [8.41, 0.96, 10.11], "O86": [9.07, 6.34, 10.84], "O87": [3.33, 1.05, 2.92], "O88": [9.8, 9.58, 10.03], "O89": [9.45, 5.4, 2.22], "O90": [9.04, 10.43, 7.76], "Zr91": [5.63, 7.43, 3.99], "Zr92": [5.73, 9.27, 1.1], "Zr93": [1.75, 8.39, 4.85], "Zr94": [8.14, 1.14, 1.0], "Zr95": [4.26, 9.05, 9.01], "Zr96": [6.95, 7.81, 7.28], "Zr97": [9.71, 2.69, 3.41], "Zr98": [2.29, 4.18, 0.01], "Zr99": [0.23, 2.64, 8.04], "Zr100": [0.19, 6.7, 1.95], "Zr101": [4.57, 1.44, 9.24], "Zr102": [10.38, 5.26, 9.42], "Zr103": [4.54, 5.3, 1.92], "Zr104": [7.62, 2.53, 8.98], "Zr105": [0.82, 5.32, 5.46], "Zr106": [10.43, 10.3, 3.2], "Zr107": [8.82, 0.69, 6.12], "Zr108": [1.4, 7.54, 8.45], "Zr109": [7.1, 7.05, 10.41], "Y110": [1.86, 2.72, 3.06]}}, "gap_in_hse06_ev": 5.43, "gap_in_r2scan_ev": 4.22, "levels": [{"charges": "0/−1", "above_valence_edge_in_hse06_ev": 1.14, "below_conduction_edge_in_hse06_ev": 4.29, "above_valence_edge_in_r2scan_ev": 0.37, "notes_on_hse06": ["Here a carrier lies mainly on the film's atoms beyond the defect's first neighbours at charge 0, in a trap that the film has anyway or that the defect made."]}], "states_in_hse06": [{"charge": "0", "unpaired_electrons": 1, "carriers": "some trapped elsewhere in the film", "lowest_of_the_charges_tried_at_fermi_levels": "below 1.14 eV", "formation_energy_in_r2scan_ev": 1.93, "bonds_of_the_added_Y": "O at 2.17, O at 2.20, O at 2.24, O at 2.28, O at 2.35, O at 2.36 Å", "atoms_with_most_spin": [{"atom": "O32", "spin": 0.89, "from_the_added_atom_angstrom": 4.7, "bonds": "Al at 1.97, Al at 1.97, Zr at 2.53 Å"}], "other_minima": [{"uncorrected_energy_over_this_in_hse06_ev": 0.9, "unpaired_electrons": 1, "carriers": "on or beside the defect"}], "unpaired_electrons_tried_in_either_method": [1], "starts": {"HSE06": 3, "r²SCAN": 9}, "largest_force_ev_per_angstrom": 0.012, "relaxed_positions_of_atoms_that_moved_over_0.15_angstrom": {"Al14": [2.96, 0.43, 6.79], "O38": [1.85, 2.5, 0.89], "O42": [3.28, 2.77, 4.82], "O65": [3.03, 1.73, 10.0], "O71": [2.75, 4.77, 2.04], "O84": [3.89, 10.81, 8.19], "Zr101": [4.78, 1.2, 9.4]}}, {"charge": "−1", "unpaired_electrons": 0, "lowest_of_the_charges_tried_at_fermi_levels": "above 1.14 eV", "formation_energy_in_r2scan_ev": 2.3, "correction_included_in_hse06_ev": 0.12, "bonds_of_the_added_Y": "O at 2.16, O at 2.19, O at 2.23, O at 2.28, O at 2.35, O at 2.37 Å", "unpaired_electrons_tried_in_either_method": [0], "starts": {"HSE06": 1, "r²SCAN": 7}, "largest_force_ev_per_angstrom": 0.038, "relaxed_positions_of_atoms_that_moved_over_0.15_angstrom": {"O35": [0.3, 3.96, 4.01], "O38": [1.74, 2.52, 0.95], "O65": [3.05, 1.75, 10.2], "O71": [2.77, 4.75, 2.06], "O84": [3.83, 10.86, 8.17]}}]}